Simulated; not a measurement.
{"formula": "Y3Ga2Al", "space_group": "Pnma", "property": "orbital make-up of the electronic states", "method": {"name": "r²SCAN, with Löwdin's projections of the states", "program": "our DFT code", "known_error": "In our tests on 61 crystals, our DFT code and VASP agreed within 0.05 eV on a centre and 1 point on a share nine times in ten, but another choice of orbitals often changes a share by 10 to 60% of itself, and typically moves a centre by 0.1 eV, or by 0.3 for an early metal's d and 0.7 for a metal's p."}, "notes": ["Our DFT code projects the states on free atoms' orbitals, made orthogonal by Löwdin's method, and our own script averages over energy, so counts and shares are approximate.", "A shell's centre is the mean energy of the middle 80% of its filled states, over all its element's atoms, and its marks are the means around their 10% and 90% points. Its count includes its share of the bonds, so a formally empty shell has one too.", "Energies are from the Fermi level, and states are counted down to −17 eV. A shell may have gaps between its marks, so its centre is a mean and needn't be a level. Weight in a distant band can pull a mark far out, and the centre too.", "Densities of states are of both spins, and are converged to about 5%, except beside narrow peaks and in dips. Those at the Fermi level are averaged over about 0.1 eV, so beside a steep edge they take in its tail.", "The rest of the states lies in shells that aren't named, such as most elements' outer s, or in no orbital, as between the atoms. Most metals' empty p shells aren't projected on, so their neighbours' counts and shares take in part of that weight.", "The d shell of Y is wide enough to take in part of the neighbours' states, so its weight in the filled states and at the Fermi level can be too high."], "caution": "The crystal's structure or ground state is in some doubt; see the notes after the results.", "structure": {"cell": {"a": 11.767, "b": 4.277, "c": 11.572}, "sites": [["Y", "4c", 0.0582, 0.25, 0.12], ["Y", "4c", 0.2036, 0.25, 0.8059], ["Y", "4c", 0.3694, 0.25, 0.0701], ["Ga", "4c", 0.3094, 0.25, 0.5023], ["Ga", "4c", 0.4796, 0.25, 0.8205], ["Al", "4c", 0.1318, 0.25, 0.3715]], "relaxed_in": "r²SCAN", "starting_structure": "a calculated one from the Alexandria database"}, "values": {"filled_shells": {"Y 4d": {"electrons_per_atom": 2.0, "centre_eV": -1.47, "lower_mark_eV": -5.3, "upper_mark_eV": -0.2}, "Ga 4s": {"electrons_per_atom": 1.1, "centre_eV": -6.21, "lower_mark_eV": -7.8, "upper_mark_eV": -3.0}, "Ga 4p": {"electrons_per_atom": 2.5, "centre_eV": -1.72, "lower_mark_eV": -4.3, "upper_mark_eV": -0.5}, "Al 3p": {"electrons_per_atom": 2.2, "centre_eV": -2.67, "lower_mark_eV": -6.6, "upper_mark_eV": -0.6}}, "states_at_the_fermi_level_per_eV_per_atom": 0.55, "mean_states_per_eV_per_atom_in_ranges_from_the_fermi_level": {"−1.5 to 0 eV": 0.82, "−0.3 to 0 eV": 0.69, "0 to 0.3 eV": 0.56, "0 to 1.5 eV": 0.59}, "shares_at_the_fermi_level_percent": {"Y 4d": 69, "Ga 4p": 17, "Al 3p": 8, "Ga 4s": 1, "the rest": 5}, "states_at_the_fermi_level_per_eV_per_atom_of_its_element": {"Y 4d": 0.76, "Ga 4s": 0.01, "Ga 4p": 0.28, "Al 3p": 0.27}}, "ground_state": {"method": "r²SCAN", "program": "our DFT code", "energy_above_hull_meV_per_atom": 55, "magnetic_order": "ferromagnetic", "kind_of_order_is_decided_in_this_method": false}, "notes_on_the_results": {"notes": ["Within 1.5 eV of the Fermi level the density of states, per eV and atom and averaged over about 0.1 eV, is highest (1.01) at −0.75 eV. Within 1.5 eV of the Fermi level it is lowest (0.53) at the upper end of that range.", "The remaining notes are on the crystal's structure and ground state.", "The magnetic order is undecided, since the lowest states are too close to rank with confidence. DFT often gives a metal weak moments that the real one lacks, so this one's may not be real."]}, "run_times": {"this_property": ["Our DFT code, r²SCAN single point with density of states (24 atoms, 72 k-points, 540-point k-mesh for the density of states, spin-polarised): 8.1 min on 16 vCPUs (Intel Xeon)."]}}